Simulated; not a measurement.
{"formula": "La5RhTe4", "space_group": "I4/mmm", "property": "band gap", "method": {"name": "HSE06, without phonons or spin–orbit coupling", "program": "dft", "known_error": "In our tests HSE06 closed several narrow gaps, of up to 0.3 eV, and an optical one of 0.75 eV. A zero can also be false where the real crystal has a lower symmetry."}, "notes": ["The calculation keeps the crystal's symmetry, so it could miss a gap that needs orbitals or charges to order, or atoms to pair."], "structure": {"cell": {"a": 4.529, "c": 31.693}, "sites": [["La", "2a", 0, 0, 0], ["La", "4e", 0, 0, 0.2051], ["La", "4e", 0, 0, 0.416], ["Rh", "2b", 0, 0, 0.5], ["Te", "4e", 0, 0, 0.1017], ["Te", "4e", 0, 0, 0.3079]], "relaxed_in": "r²SCAN+rVV10", "starting_structure": "a calculated one from the Alexandria database"}, "values": {"band_gap_eV": 0.0, "band_gap_with_spin_orbit_eV": null}, "ground_state": {"method": "r²SCAN+rVV10", "program": "dft", "energy_above_hull_meV_per_atom": 40, "band_gap_eV": 0.0, "band_gap_with_spin_orbit_eV": 0.0, "magnetic_order": "none"}, "notes_on_the_results": {"notes": ["HSE06 with spin–orbit coupling wasn't run, since so plain a metal would have no gap with it either."]}, "run_times": {"this_property": ["HSE06 single point with band energies (10 atoms, 49 k-points, bands at 9 k-points): 21 s on 16 vCPUs (AMD EPYC).", "HSE06 single point (10 atoms, 49 k-points): 22 s on 16 vCPUs (AMD EPYC).", "Together these used 11 vCPU-minutes."]}}